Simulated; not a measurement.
{"formula": "Hf2Ni3IrSi4", "space_group": "P-4m2", "property": "Bader charges", "method": {"name": "r²SCAN, with Bader's analysis of the density", "program": "our DFT code", "known_error": "In our tests on over 100 crystals, our DFT code's and VASP's mean charges of an element differed by 0.01 e in the median, and by about 0.3 e at most, in perchlorates, where our DFT code's match a calculation with all the electrons."}, "notes": ["Sites are numbered by element in the order of the structure's list, and are given only where an element's atoms differ by 0.05 e or more.", "A Bader charge is not an oxidation state: in a salt it's usually smaller, and in an alloy it also counts how the atoms share the space.", "Our own script averages the atoms' charges, and gives any maximum of the density on a bond between two like atoms of a non-metal or metalloid to those atoms.", "Electrons between the atoms, as in an electride, count as an atom's unless the density has a maximum there.", "The values leave out spin–orbit coupling."], "structure": {"cell": {"a": 3.735, "c": 9.856}, "sites": [["Hf", "2g", 0, 0.5, 0.2496], ["Ni", "1a", 0, 0, 0], ["Ni", "2g", 0, 0.5, 0.6325], ["Ir", "1b", 0.5, 0.5, 0], ["Si", "1c", 0.5, 0.5, 0.5], ["Si", "1d", 0, 0, 0.5], ["Si", "2g", 0, 0.5, 0.8549]], "relaxed_in": "r²SCAN", "starting_structure": "a calculated one from the Alexandria database"}, "values": {"mean_charges_e": {"Hf": 1.77, "Ni": -0.98, "Ir": -2.14, "Si": 0.38}, "charges_of_unlike_sites_e": {"Ni1": -0.28, "Ni2": -1.33, "Si1": 0.32, "Si2": 0.32, "Si3": 0.45}, "mean_basin_volumes_Å3": {"Hf": 13.4, "Ni": 13.7, "Ir": 21.1, "Si": 12.1}}, "ground_state": {"method": "r²SCAN", "program": "our DFT code", "energy_above_hull_meV_per_atom": 21, "magnetic_order": "none"}, "run_times": {"this_property": ["Our DFT code, r²SCAN single point with Bader charges (10 atoms, 845 k-points): 74 s on 4 vCPUs (AMD EPYC)."]}}